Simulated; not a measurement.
{"formula": "LaAuZn2Al", "space_group": "Imm2", "property": "plasma frequency and Fermi velocity", "method": {"name": "r²SCAN", "program": "The DFT code and BoltzTraP2 26.3.1", "known_error": "In our tests on 28 metals, its plasma frequencies missed the measured ones by 13% in the median and were mostly too high, most of all in the magnets Fe and FeSn, at 1.7 and 2.6 times the measured."}, "notes": ["BoltzTraP2 interpolated the bands from 320 irreducible k-points. The sums over the Fermi surface are at 300 K, without spin–orbit coupling. The plasma frequency is Drude's, unscreened. All electrons are taken to have one mean free path λ, which isn't calculated. Correlations that make electrons heavier are left out."], "structure": {"cell": {"a": 4.296, "b": 4.313, "c": 10.937}, "sites": [["La", "2a", 0, 0, 0], ["Au", "2a", 0, 0, 0.378], ["Zn", "2a", 0, 0, 0.6146], ["Zn", "2b", 0, 0.5, 0.2399], ["Al", "2b", 0, 0.5, 0.7462]], "relaxed_in": "r²SCAN", "starting_structure": "a calculated one from the Alexandria database"}, "values": {"plasma_frequency_eV": 4.72, "rms_fermi_velocity_1e5_m_per_s": 5.71, "resistivity_times_mean_free_path_1e-16_ohm_m2": 13.7, "lowest_plasma_frequency_eV": 4.05, "highest_plasma_frequency_eV": 5.12, "resistivity_times_mean_free_path_along_best_axis_1e-16_ohm_m2": 11.5, "resistivity_times_mean_free_path_along_worst_axis_1e-16_ohm_m2": 20.2}, "ground_state": {"method": "r²SCAN", "program": "dft", "energy_above_hull_meV_per_atom": 28, "magnetic_order": "none"}, "notes_on_the_results": {"notes": ["The plasma frequency is 5.12 eV along a, 4.92 along b and 4.05 along c, with a root mean square of 4.72. On their own k-mesh, these sums have 0.53 states per eV and atom at the Fermi level.", "The resistivity times λ is 11.5 × 10⁻¹⁶ Ω m² along a, 12.0 along b and 20.2 along c, with a harmonic mean of 13.7."]}, "run_times": {"this_property": ["r²SCAN single point with band energies, 3 runs (5 atoms, 480 k-points): from 21 s to 30 s (both of those: bands at 320 k-points) on 4 vCPUs, summing to 80 s.", "BoltzTraP2, band interpolation and Boltzmann transport, 2 runs (5 atoms, 4 bands): 8 s (152 irreducible k-points) and 8 s (320 irreducible k-points) on 4 vCPUs (Intel Xeon).", "Together these used 6.4 vCPU-minutes."]}}